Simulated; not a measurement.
{"formula": "BaNiPuO6", "space_group": "P2_1/c", "property": "refractive index and optical absorption", "method": {"name": "r²SCAN+U by independent particles, moved to HSE06's gap, without excitons, local fields, phonons or spin–orbit coupling", "program": "dft", "known_error": "We have no test on magnets, and in our tests on 54 other crystals with direct gaps over 1.2 eV, it missed the refractive index measured below the gap by 3% on average."}, "notes": ["Spin–orbit coupling, which is left out, splits a partly filled f shell, and may change the gap and this spectrum markedly.", "The onsets share the error of HSE06's gap. We have no test on such magnets, and in our tests on four magnetic dioxides of actinides HSE06 missed the measured gap by 0.3 eV on average.", "The remaining notes are on the crystal's structure and ground state.", "A partly filled 5f shell has several states in r²SCAN, and a calculation can end in one that is up to 0.1 eV per atom above the lowest, with another gap and another ranking of the magnetic orders. An order of the 5f electrons can distort a crystal far more here than it really does: in our tests it strained a cubic one by 3.5%.", "r²SCAN puts the filled 5f levels of plutonium too high and the empty ones too low, so the real gap may be much wider than r²SCAN's, as it was by 1.5 to 2 eV in our tests of three dioxides.", "r²SCAN+U can choose the wrong magnetic order, or give one to a crystal that really has none."], "caution": "Some of these results are doubtful; see the notes after them.", "values": {"refractive_index_at_long_wavelengths": 2.25, "electronic_permittivity": 5.08, "refractive_index_at_589_nm": 2.48, "refractive_index_at_589_nm_by_polarisation": {"at 5° from c": 2.25, "nearly perpendicular to the bc plane": 2.58, "along b": 2.6}, "birefringence_at_long_wavelengths": 0.234, "birefringence_at_589_nm": 0.352, "abbe_number": null, "onset_of_direct_absorption_at_1_per_μm_eV": 2.31, "onset_above_band_gap_eV": 0.12, "onset_of_direct_absorption_at_10_per_μm_eV": 3.02, "direct_absorption_at_589_nm_per_μm": 0, "efficiency_of_an_ideal_solar_cell_0.5_μm_thick_by_direct_absorption_percent": 15.7}, "structure": {"cell": {"a": 5.174, "b": 9.123, "c": 11.753, "beta": 90.65}, "sites": [["Ba", "4e", 0.2219, 0.24, 0.0046], ["Ni", "4e", 0.2578, 0.5866, 0.7488], ["Pu", "4e", 0.2492, 0.5792, 0.2398], ["O", "4e", 0.0489, 0.0579, 0.8417], ["O", "4e", 0.0551, 0.0608, 0.3571], ["O", "4e", 0.1207, 0.7449, 0.831], ["O", "4e", 0.3867, 0.7329, 0.1426], ["O", "4e", 0.4319, 0.0578, 0.1624], ["O", "4e", 0.4441, 0.0836, 0.6579]], "relaxed_in": "r²SCAN+U (U = 2.4 eV on Ni)", "starting_structure": "a calculated one from the Alexandria database"}, "ground_state": {"method": "r²SCAN+U", "program": "dft", "energy_above_hull_meV_per_atom": 108, "magnetic_order": "ferrimagnetic", "kind_of_order_is_decided_in_this_method": false}, "notes_on_the_results": {"notes": ["Every transition is moved up by 1.24 eV, which makes the least direct gap 2.24 eV, as in HSE06. The band gap in HSE06 is 2.19 eV, and without phonons nothing is absorbed between the two.", "The transition across r²SCAN+U's least direct gap, at Γ, is forbidden or nearly so: its Kane energy 2|p|²/m is under 0.01 eV. The first transition at that point whose mean Kane energy is 1 eV or more lies 2.29 eV higher.", "The polarisations' onsets lie close together: their spread, from where one reaches 1 per μm to where all do, is 0.04 eV.", "Up to 9 eV, the mean ε₂, smoothed by 0.1 eV, has 6 peaks, of which the lowest in energy and the most prominent are 1.4 at 2.5 eV, 4.1 at 4.3 eV, 5.4 at 5.9 eV and 3.3 at 8.1 eV.", "The mean index rises by 0.0812 from 656 to 486 nm, for an Abbe number of 18.3, which doesn't count, since the crystal absorbs at or near those wavelengths.", "Sunlight (AM1.5G) offers 10.8 mA/cm² above the band gap of 2.19 eV, of which a film 500 nm thick on a mirror, with no reflection at its front, absorbs 9.0. With only the radiative loss of a perfect absorber with that gap, a film's efficiency would be 15.7%. That is as uncertain as the absorption near the edge.", "The shift exceeds the gap that it corrects, so the strength of the absorption near the edge is uncertain. Where that absorption is strong, the index is uncertain too, even at long wavelengths. In a magnet one shift for all transitions is crude, and those within an ion's own shell, which colour many such crystals, are missing. With Pu, spin–orbit coupling could lower the edge by anything from almost nothing to about 1.2 eV, and no value from this spectrum is corrected for that. If p, d or f levels of Pu form a band edge, spin–orbit coupling mixes them, which can brighten a weak or forbidden transition, though not one that parity forbids. r²SCAN+U misplaces the f levels of Pu, so the transitions from or to them are unreliable.", "The remaining notes are on the crystal's structure and ground state.", "The crystal's relaxation began in space group P-31c with 18 atoms in the primitive cell, and didn't keep that symmetry.", "The ground state's moments on plutonium are the spins alone, without the orbital moments that spin–orbit coupling brings. The real moments on plutonium, and their order, may be quite different, or they may vanish.", "The magnetic order is undecided, since the lowest states are too close to rank with confidence.", "The gap depends on the order: in r²SCAN+U and on the same k-points, another state, with opposed spins and no net moment, has a gap that is 0.15 eV wider."]}, "run_times": {"this_property": ["HSE06 single point with band energies, 2 runs (36 atoms, 16 k-points, bands at 5 k-points, spin-polarised): 33 min each on 32 vCPUs (Intel Xeon).", "PBEsol+U single point, 2 runs (36 atoms, 6 k-points, spin-polarised): 2.2 to 2.6 min each on 4 vCPUs (Intel Xeon).", "PBEsol+U search for the lowest filling of the orbitals (36 atoms, 6 k-points, spin-polarised, light settings): 9.1 min on 4 vCPUs (Intel Xeon).", "r²SCAN+U single point with independent-particle optics, 2 runs (36 atoms, 72 k-points, spin-polarised): 5.8 min (1 k-point for the optics, 135 empty bands) and 54 min (203 empty bands, k·p interpolation between the k-points) on 16 vCPUs (Intel Xeon).", "Together these used 52 vCPU-hours."]}}